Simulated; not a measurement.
{"formula": "TbRuAsO", "space_group": "P4/nmm", "property": "optical response and colour of a metal", "method": {"name": "r²SCAN", "program": "our DFT code", "known_error": "In our tests on 21 metals, its reflectance near 633 nm missed the measured one by 4 percentage points in the median, but by 19 to 28 in copper, TiN and AuAl₂, and in an earlier test by 38 in VN."}, "notes": ["The spectrum is that of independent particles, without local fields or spin–orbit coupling. The free electrons' damping isn't calculated, but taken as 0.1 eV. The transitions between bands are smeared by 0.1 eV, and their lifetimes, which would smooth peaks and dips, are left out.", "A reflectance is a flat surface's at normal incidence, and the colour is that of its mirror reflection in daylight. They and ε are means over polarisations. The film is free-standing and has that mean ε, and the sunlight is AM1.5G. The sphere is far smaller than the wavelength, and a value for a range is a mean over photon energy.", "The 4f electrons of Tb are held in the core, so every transition from or to them is missing.", "The lowest plasmon is taken as the first energy at which ε₁ rises through zero with an ε₂ under 2, or under 5 if that zero is sharp. The strongest peak of energy loss can lie far higher. Over 8 eV ε₁ often grazes zero, so the plasmon can be many eV wide, and another zero could have counted. Its energy hasn't been tested against measurement.", "The remaining notes are on the crystal's structure and ground state.", "Tb is calculated as trivalent, with its 4f electrons held in the core, so their moment and levels are left out. Its PAW file is pslibrary's, regenerated with an added f projector that was set by agreement with VASP."], "values": {"unscreened_plasma_energy_of_free_electrons_eV": 2.81, "least_unscreened_plasma_energy_over_polarisations_eV": 0.4, "polarisation_of_plasmon_and_onset": "across c", "lowest_plasmon_eV": 16.99, "interband_onset_eV": null, "reflectance_percent": {"450 nm": 40, "550 nm": 48, "633 nm": 44, "650 nm": 43}, "permittivity_at_633_nm": {"ε1": 17, "ε2": 13}, "interband_ε2": {"0.5 eV": 3.8, "0.75 eV": 4.8, "1 eV": 4.7, "1.25 eV": 4.8, "1.5 eV": 4.3, "2 eV": 14, "3 eV": 11, "5 eV": 5.3}, "colour_CIELAB": {"L*": 74, "a*": -5, "b*": 6, "C*": 8}, "sunlight_absorbed_by_an_opaque_piece_percent": 60, "daylight_through_a_10_nm_film_percent": 25, "width_of_hyperbolic_range_eV": 0.34, "absorption_of_a_small_sphere_in_water_um2_per_um3": {"400 to 700 nm": 13, "700 to 1350 nm": 3.7}, "mean_interband_ε2_from_800_to_2500_nm": 4.6}, "structure": {"origin_choice": 2, "cell": {"a": 4.026, "c": 8.097}, "sites": [["Tb", "2c", 0.25, 0.25, 0.3695], ["Ru", "2a", 0.75, 0.25, 0], ["As", "2c", 0.25, 0.25, 0.8359], ["O", "2b", 0.75, 0.25, 0.5]], "relaxed_in": "r²SCAN", "starting_structure": "a measured one from the Crystallography Open Database"}, "ground_state": {"method": "r²SCAN", "program": "our DFT code", "energy_above_hull_meV_per_atom": 0, "magnetic_order_without_4f_moments": "none"}, "notes_on_the_results": {"notes": ["The free electrons' plasma energy is 2.81 eV (3.4 across c and 0.4 along c). The plasmon is given for light polarised across c, where the crystal conducts best. That polarisation's ε₁ first rises through zero at 0.86 eV, but with an ε₂ of 9.0 that is too damped to count as a plasmon. The lowest zero that is sharp, or has little loss, is the plasmon at 16.99 eV.", "Up to 8 eV, the mean ε₂ of the transitions between bands has local peaks of 19 at 2.2 eV and 9.5 at 5.8 eV. For light polarised across c, the ε₂ of the transitions between bands is already over 1 at 0.3 eV, the lowest energy that is looked at, so no onset is given. A clear window, in which it stays under 1 just above the plasmon, is looked for only where the plasmon lies under 5 eV.", "At 633 nm, depending on the polarisation, it reflects 46% across c and 39% along c, a contrast of 7 points.", "Between 0.5 and 5 eV, a small sphere of it in water absorbs with its most prominent peak at 3.90 eV, where its cross-section for each volume is 47 μm² per μm³ and ε is −1.2 + 5.1i for the polarisation that absorbs most. The sphere's plasmon needs ε₁ near −3.5 and a small ε₂.", "From 0.3 eV, the lowest energy that is looked at, to 0.64 eV the crystal is hyperbolic: ε₁ is negative for one polarisation and positive for another, and in both larger in size than ε₂. The loss matters least at 0.48 eV, where ε is −36 + 16i across c and 9.5 + 0.35i along c. Its upper end is set by the negative ε₁, and just beyond it ε is −11 + 11i across c."]}, "run_times": {"this_property": ["Our DFT code, r²SCAN single point with independent-particle optics (8 atoms, 486 k-points, 60 empty bands): 10 min on 4 vCPUs (AMD EPYC)."]}}